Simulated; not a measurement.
{"formula": "MnFe2CoP2", "space_group": "Pmc2_1", "property": "magnetic ground state among collinear orders", "method": {"name": "r²SCAN", "program": "dft", "known_error": "On metals of V to Ni other than oxides and halides in our tests, it told rightly whether a magnet has a net moment or is an antiferromagnet in 82 of 96, made strong magnets' net moments 14% too large on average, and gave moments to 13 of 22 that have no magnetic order. Its competing phases and elements may have used any of our builds. Put on one zero, their energies agreed within 0.13 meV per atom in nine of ten, but about one magnetic run in fifty ended in another state."}, "notes": ["The moments are spins alone, and a site's is that within a sphere whose radius is about 0.4 of its atom's shortest bond.", "A label such as Fe1 counts that element's sites, in the structure's order.", "Moments that are too large can reverse the polarisation's sign, as they do in iron.", "In our tests r²SCAN made most magnetic metals' net moments too large, a few by over half. A weak moment can be several times too large, and even a large one may not be real."], "caution": "Some of these results are doubtful; see the notes after them.", "values": {"magnetic_order": "ferromagnetic", "kind_of_order_is_decided_in_this_method": true, "net_moment_μB_per_formula_unit": 6.15, "magnetisation_T": 1.07, "site_moments_μB": {"Mn": 3.18, "Fe1": 0.43, "Fe2": 2.61, "Co": 0.16, "P2": -0.07}, "spin_polarisation_at_fermi_level_percent": -23, "list_of_orders": [{"order": "parallel spins", "energy_meV_per_magnetic_atom": 0}, {"order": "spins opposed in none of the Fe1–Mn pairs at 2.67 Å, none of the Fe1–Fe2 pairs at 2.69 Å, none of the Fe1–Mn pairs at 2.71 Å and all of the Fe1–Fe2 pairs at 2.74 Å", "energy_meV_per_magnetic_atom": 88}, {"order": "spins opposed in none of the Fe1–Mn pairs at 2.67 Å, none of the Fe1–Fe2 pairs at 2.69 Å, all of the Fe1–Mn pairs at 2.71 Å and all of the Fe1–Fe2 pairs at 2.74 Å", "energy_meV_per_magnetic_atom": 107}, {"order": "spins opposed in all of the Fe1–Mn pairs at 2.67 Å, none of the Fe1–Fe2 pairs at 2.69 Å, none of the Fe1–Mn pairs at 2.71 Å and none of the Fe1–Fe2 pairs at 2.74 Å", "energy_meV_per_magnetic_atom": 170}]}, "structure": {"cell": {"a": 3.437, "b": 6.572, "c": 5.936}, "sites": [["Mn", "2a", 0, 0.0848, 0], ["Fe", "2b", 0.5, 0.1872, 0.3345], ["Fe", "2b", 0.5, 0.4168, 0.9493], ["Co", "2a", 0, 0.3179, 0.6212], ["P", "2a", 0, 0.3758, 0.2509], ["P", "2b", 0.5, 0.1235, 0.7038]], "relaxed_in": "r²SCAN", "starting_structure": "a calculated one, made by putting other elements into a structure from the Materials Project or the Crystallography Open Database and relaxing it with the learned potential PET-OMat"}, "ground_state": {"method": "r²SCAN", "program": "dft", "energy_above_hull_meV_per_atom": 0}, "notes_on_the_results": {"notes": ["By their coarse meshes of k-points, the list's energies can be several meV off.", "The polarisation is averaged over about 0.1 eV, and is negative since it favours the minority spin.", "This is the lowest state found from 38 collinear starts. The list's distances and energies, per magnetic atom, are from rougher runs with fewer k-points, on the structure relaxed from parallel spins. With the two compared states relaxed and with the full k-points, the best other state (spins opposed in none of the Fe1–Mn pairs at 2.67 Å, none of Fe1–Fe2 at 2.69 Å, all of Fe1–Mn at 2.71 Å and none of Fe1–Fe2 at 2.74 Å) lies 56 meV per magnetic atom higher. The list leaves out further states, from +126 up. The atoms that count as magnetic here are all of the Mn and half of the Fe.", "The best other state, which lay at +126 meV per magnetic atom in the rougher runs, has relaxed into a structure that differs from the ground state's by a strain of up to 4.4% and shifts of up to 0.07 Å. A start with parallel spins that is relaxed from there reaches no clearly lower form.", "It isn't a half-metal: the minority spin has a gap of 0.08 eV, but the Fermi level lies 0.22 eV below it."]}}